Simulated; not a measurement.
{"formula": "NdRe2", "space_group": "P6_3/mmc", "property": "optical response and colour of a metal", "method": {"name": "r²SCAN", "program": "our DFT code", "known_error": "In our tests on 21 metals, its reflectance near 633 nm missed the measured one by 4 percentage points in the median, but by 19 to 28 in copper, TiN and AuAl₂, and in an earlier test by 38 in VN."}, "notes": ["The spectrum is that of independent particles, without local fields or spin–orbit coupling. The free electrons' damping isn't calculated, but taken as 0.1 eV. The transitions between bands are smeared by 0.1 eV, and their lifetimes, which would smooth peaks and dips, are left out.", "A reflectance is a flat surface's at normal incidence, and the colour is that of its mirror reflection in daylight. They and ε are means over polarisations. The film is free-standing and has that mean ε, and the sunlight is AM1.5G. The sphere is far smaller than the wavelength, and a value for a range is a mean over photon energy.", "The 4f electrons of Nd are held in the core, so every transition from or to them is missing.", "The lowest plasmon is taken as the first energy at which ε₁ rises through zero with an ε₂ under 2, or under 5 if that zero is sharp. The strongest peak of energy loss can lie far higher. Over 8 eV ε₁ often grazes zero, so the plasmon can be many eV wide, and another zero could have counted. Its energy hasn't been tested against measurement.", "The remaining notes are on the crystal's structure and ground state.", "Nd is calculated as trivalent, with its 4f electrons held in the core, so their moment and levels are left out. Its PAW file is pslibrary's, regenerated with an added f projector that was set by agreement with VASP.", "The ground state's values with spin–orbit coupling are our DFT code's without it, plus the changes that VASP finds in r²SCAN, since our DFT code can't add it with our PAW files that hold 4f electrons in the core."], "structure": {"cell": {"a": 5.497, "c": 8.908}, "sites": [["Nd", "4f", "1/3", "2/3", 0.0622], ["Re", "2a", 0, 0, 0], ["Re", "6h", 0.8303, 0.6606, 0.25]], "relaxed_in": "r²SCAN", "starting_structure": "a calculated one from the Materials Project"}, "values": {"unscreened_plasma_energy_of_free_electrons_eV": 3.64, "polarisation_of_plasmon_and_onset": "none, as they are those of the mean ε", "lowest_plasmon_eV": 15.93, "interband_onset_eV": null, "reflectance_percent": {"450 nm": 58, "550 nm": 62, "633 nm": 63, "650 nm": 63}, "permittivity_at_633_nm": {"ε1": -4.8, "ε2": 29}, "interband_ε2": {"0.5 eV": 103, "0.75 eV": 95, "1 eV": 65, "1.25 eV": 49, "1.5 eV": 40, "2 eV": 28, "3 eV": 19, "5 eV": 11}, "plasmonic_quality_−ε1/ε2_at_633_nm": 0.17, "colour_CIELAB": {"L*": 83, "a*": -1, "b*": 4, "C*": 4}, "sunlight_absorbed_by_an_opaque_piece_percent": 34, "daylight_through_a_10_nm_film_percent": 16, "width_of_hyperbolic_range_eV": 0.0, "absorption_of_a_small_sphere_in_water_um2_per_um3": {"400 to 700 nm": 12, "700 to 1350 nm": 3.2}, "mean_interband_ε2_from_800_to_2500_nm": 70}, "ground_state": {"method": "r²SCAN", "program": "our DFT code", "energy_above_hull_meV_per_atom": 21, "magnetic_order_without_4f_moments": "none"}, "notes_on_the_results": {"notes": ["The free electrons' plasma energy is 3.64 eV (3.6 across c and 3.7 along c). The mean ε₁ first rises through zero at 0.40 eV, but with an ε₂ of 115 that is too damped to count as a plasmon. The lowest zero that is sharp, or has little loss, is the plasmon at 15.93 eV.", "The mean ε₂ of the transitions between bands is already over 1 at 0.3 eV, the lowest energy that is looked at, so no onset is given. A clear window, in which it stays under 1 just above the plasmon, is looked for only where the plasmon lies under 5 eV.", "The absorption of a small sphere of it in water has no strong, clear peak between 0.5 and 5 eV, but rises to 48 μm² per μm³ by 5 eV. The sphere's plasmon needs ε₁ near −3.5 and a small ε₂.", "From 0.64 eV to 0.73 eV, ε₁ is negative for one polarisation and positive for another. But to count as hyperbolic it has to be larger in size than ε₂ in both, and no such range is 0.05 eV wide. Within that stretch it comes nearest at 0.68 eV, where ε is 5.6 + 100i across c and −7.8 + 118i along c."]}, "run_times": {"this_property": ["Our DFT code, r²SCAN single point with independent-particle optics (12 atoms, 320 k-points, 128 empty bands): 28 min on 4 vCPUs (AMD EPYC)."]}}